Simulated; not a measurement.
{"formula": "YTaO4", "space_group": "I4_1/a", "property": "point defect", "of": {"defect": "interstitial Ta"}, "method": {"name": "HSE06 supercell at one k-point, with the atoms held where r²SCAN left them after a search in PBEsol, and corrected for its size", "program": "VASP 6.6.1, with our DFT code for the band gap and the permittivities, and pydefect 0.10.1 for the correction"}, "notes": ["Charges from +5 to −1 were calculated, in a supercell of 60 atoms whose images lie 9.9 Å apart. There, at one mean-value k-point, away from Γ, VASP relaxed 17 defect structures with PBEsol, and then, with r²SCAN, the best at each charge that the defect held. A relaxation stops, often at its first step in the second functional, once it is predicted to gain under 4 meV more in the first or 8 meV in the second, and that gain is counted. One that runs out of steps may have up to 50 meV left. The size correction (after Kumagai and Oba) uses a static permittivity of 15 to 21 by axis.", "Each charge's spin was chosen at a k-point that splits degenerate levels, and in PBEsol unless another came close there, so a higher one may be the true one. Only its likeliest places were calculated, so a lower one may have been missed. Only the nearest neighbours are listed, so longer bonds may be left out.", "The remaining notes are on the crystal's structure and ground state.", "In a wide-gap oxide of Ti, V, Nb, Ta, Mo or W, the gap in r²SCAN is typically 0 to 15% below the measured edge of absorption, by our tests."], "caution": "Some of these results are doubtful; see the notes after them.", "structure": {"origin_choice": 2, "cell": {"a": 5.198, "c": 10.96}, "sites": [["Y", "4a", 0, 0.25, 0.125], ["Ta", "4b", 0, 0.25, 0.625], ["O", "16f", 0.1793, 0.0015, 0.7156]], "relaxed_in": "r²SCAN", "starting_structure": "a guess, made by putting other elements into another crystal's structure, and relaxing or resizing it with learned potentials"}, "values": {"host_band_gap_eV": 6.06, "stable_charges": [5, 4, 3, 1, 0, -1], "further_charges_may_be_stable": true, "transition_levels": [{"charges": "+5/+4", "above_valence_band_eV": 2.85, "below_conduction_band_eV": 3.21}, {"charges": "+4/+3", "above_valence_band_eV": 3.07, "below_conduction_band_eV": 2.98}, {"charges": "+3/+1", "above_valence_band_eV": 3.88, "below_conduction_band_eV": 2.17}, {"charges": "+1/0", "above_valence_band_eV": 4.8, "below_conduction_band_eV": 1.25}, {"charges": "0/-1", "above_valence_band_eV": 4.96, "below_conduction_band_eV": 1.09}]}, "ground_state": {"method": "r²SCAN", "program": "our DFT code", "energy_above_hull_meV_per_atom": 15, "magnetic_order": "none"}, "notes_on_the_results": {"notes": ["VASP then ran HSE06 on seven of the defect's structures and on the perfect cell, with the atoms held. Those are the states that were stable in r²SCAN or might become so, with any other spin that lay lowest in PBEsol but that neither of the two could hold, and the hybrid hasn't tested any other charge. The valence-band top is the perfect cell's highest level, moved by r²SCAN's step from its k-point to the true top, and the gap of 6.1 eV is HSE06's by our DFT code. These values leave out spin–orbit coupling, which narrows the ground state's gap by 0.02 eV.", "As the Fermi level rises through the gap, the defect's charge goes from +5 to +4, then +3, then +1, then 0, then −1. (+5/+4) lies 2.85 eV above the valence-band top and 3.21 eV below the conduction-band bottom. (+4/+3) lies 3.07 eV above the valence-band top and 2.98 eV below the conduction-band bottom. (+3/+1) lies 3.88 eV above the valence-band top and 2.17 eV below the conduction-band bottom. It takes more than one electron at once, but there the charge +2 lies 0.06 eV higher, so near that a negative U isn't shown. (+1/0) lies 4.80 eV above the valence-band top and 1.25 eV below the conduction-band bottom. (0/−1) lies 4.96 eV above the valence-band top and 1.09 eV below the conduction-band bottom.", "Counting from the valence-band top, the study from r²SCAN's energies, in the same gap, has (+5/+4) at 2.78 eV; (+4/+3) at 3.07 eV; (+3/+1) at 3.81 eV; (+1/0) at 4.70 eV; (0/−1) at 4.94 eV.", "At a charge of +3, it has 6 O at 2.00 to 2.09 Å. At a charge of +4, with one unpaired electron and 79% of the atoms' spin on two Ta, it has 6 O at 1.98 to 2.04 Å, and one Ta atom has moved 0.8 Å away from it. At a charge of +1, it has 6 O at 2.03 to 2.21 Å. At a charge of +5, it has 6 O at 1.94 to 1.99 Å, and one Ta atom has moved 1.0 Å away from it. At a charge of 0, with one unpaired electron and 85% of the atoms' spin on three Ta, it has 6 O at 2.13 to 2.23 Å and 1 Ta at 2.55 Å.", "Where Ta has a partly filled d or f shell, its levels are less sure, since its structures and spins come from semilocal functionals, and a hybrid too can misplace such a shell. At a charge of +5 the correction for the cell's size is 3.8 eV. It takes the charge as a point, and hasn't been tested here at so high a charge, so what rests on that state is less sure than usual.", "The charges +4 and 0 are stable by 0.11 eV at most, which is within this method's error, so they may not all be stable. In such a compound of Ta, HSE06's gap may be too wide as well as too narrow, and the levels' depths err with it.", "The remaining notes are on the crystal's structure and ground state.", "The crystal lies 15 meV per atom above another structure of this formula, a measured one (COD 1535553) in space group P2/c."], "on_the_method": {"known_error": "This sort of defect wasn't checked systematically, but donors' levels deeper than 0.1 eV were 0.3 eV from measured ones on average, and anion vacancies' 0.5 eV."}}, "run_times": {"this_property": ["Our DFT code, r²SCAN single point (12 atoms, 75 k-points): 7 s on 4 vCPUs (Intel Xeon).", "Our DFT code, HSE06 single point with band energies (12 atoms, 32 k-points, bands at 4 k-points): 28 s on 16 vCPUs (Intel Xeon).", "Our DFT code, r²SCAN single point with band energies (12 atoms, 128 k-points, bands at 4 k-points): 9 s on 4 vCPUs (Intel Xeon).", "Our DFT code, r²SCAN DFPT Γ-point phonons, permittivity and Born charges with their ground state (12 atoms, 75 k-points, further k-points of its own for the field's response): 15 s on 16 vCPUs (AMD EPYC).", "pydefect, finite-size charge corrections, 27 runs: 2 to 6 s each on 4 vCPUs, summing to 72 s.", "Its runs, timed or not, include those on the perfect crystal, and the semilocal search for the defect's structures."]}}